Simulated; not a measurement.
{"formula": "BiSbO4", "space_group": "C2/c", "property": "the electronic and static permittivities, Born charges and optical vibrations at Γ", "method": {"name": "the dielectric response, starting from the crystal as relaxed in r²SCANh", "program": "our DFT code", "run_in": "r²SCANh", "as_run": ["Our DFT code calculated the response to a field and the vibrations at Γ by perturbation theory in r²SCANh, for the relaxed crystal. The force constants come from a coarser k-mesh than usual, and are corrected by the change that r²SCAN shows between the two."], "by_quantity": ["birefringence: r²SCANh, of the electrons alone, at long wavelengths; in size", "refractive index: r²SCANh, of the electrons alone, at long wavelengths"], "in_general": "Perturbation theory gives the electronic permittivity and, except in most magnets, the Born charges. Where it can't take the ground state's functional, another stands in. Harmonic vibrations give the ions' part. Against measurements, r²SCAN's electronic permittivity was typically 5% off (HSE06's 2%), at worst 31% high or 66% low, and the top frequency 3%. Across 120 crystals, r²SCAN's static permittivity was typically 4% off below 20, and 21% above. Our DFT code gives the electrons' response and force constants. A repeat uses VASP. Our own scripts take slopes where runs give only forces or Berry phases, impose symmetry and sum rules, find the modes, and apply Gonze and Lee's formulas."}, "notes": ["Our DFT code calculated the response to a field and the vibrations at Γ by perturbation theory in r²SCANh, for the relaxed crystal. The force constants come from a coarser k-mesh than usual, and are corrected by the change that r²SCAN shows between the two."], "values": {"electronic_permittivity": 4.67, "static_permittivity": 19.0, "refractive_index": 2.162, "birefringence": 0.104, "lowest_optical_vibration_at_Γ_in_cm⁻¹": 60, "highest_vibration_at_Γ_without_the_longitudinal_shift_in_cm⁻¹": 800, "highest_vibration_at_Γ_with_the_longitudinal_shift_in_cm⁻¹": 800}, "structure": {"cell": {"a": 12.029, "b": 4.897, "c": 5.487, "beta": 104.84}, "sites": [["Bi", "4e", 0, 0.2366, 0.25], ["Sb", "4c", 0.25, 0.25, 0], ["O", "8f", 0.0965, 0.0916, 0.9612], ["O", "8f", 0.1888, 0.461, 0.6843]], "relaxed_in": "r²SCANh", "starting_structure": "a measured one from the Crystallography Open Database"}, "notes_on_the_results": {"notes": ["Electronic permittivity ε∞, with the ions held: 4.48 along b, and from 4.61 to 4.93 in the plane of a and c, with a mean of 4.67. Well below the gap and above the vibrations, the mean gives a refractive index of 2.162, and the birefringence is 0.104.", "Born charges in e, as means over directions: Bi +4.39 (principal values +4.04, +4.19 and +4.95), Sb +5.32 (principal values +4.65, +5.52 and +5.79), O1 −2.49 (principal values −3.39, −2.81 and −1.28), O2 −2.36 (principal values −3.14, −2.22 and −1.73).", "Static permittivity, with the ions free and the cell held: 13.9 along b, and from 18.5 to 24.8 in the plane of a and c, with a mean of 19.0. Of the 14.4 that the ions add to the mean, 3.62 comes from the vibration at 158 cm⁻¹ (kinetic energy 42% O, 37% Bi and 21% Sb), 2.39 from that at 80 cm⁻¹ (44% Bi, 39% Sb and 17% O) and 2.06 from that at 265 cm⁻¹ (77% O and 23% Sb). The polar vibrations' mean frequency, weighted by what each adds and taken over inverse squares, is 150 cm⁻¹.", "Optical vibrations at Γ, without the longitudinal shift, run from 60 to 800 cm⁻¹, and number 33. The lowest one's kinetic energy is 99% Bi, and the highest one's 100% O. With the field that a long polar wave brings, the polar vibrations reach 775 cm⁻¹ at most, so the highest frequency is still the 800 of one that isn't polar."]}, "run_times": {"this_calculation": ["Our DFT code, r²SCANh DFPT Γ-point phonons with their ground state (12 atoms, 30 k-points): 18 min on 16 vCPUs (AMD EPYC).", "Our DFT code, r²SCAN DFPT Γ-point phonons with their ground state, 2 runs (12 atoms): 9 s (30 k-points) and 11 s (60 k-points) on 16 vCPUs (AMD EPYC).", "Our DFT code, r²SCANh single point (12 atoms, 15 k-points): 8 s on 16 vCPUs (Intel Xeon).", "Our DFT code, r²SCANh DFPT permittivity and Born charges with their ground state, 2 runs (12 atoms): 66 s (15 k-points) and 5.4 min (60 k-points) on 16 vCPUs (AMD EPYC).", "Together these used 6.6 vCPU-hours."]}}